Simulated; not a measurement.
{"formula": "BaPdIn2Ge", "space_group": "I4mm", "property": "electric field gradients and quadrupole couplings", "method": {"name": "r²SCAN", "program": "our DFT code", "known_error": "In our tests on 74 crystals, 83 quadrupole couplings of various elements lay typically 10% from the measured ones, and within 25% four times in five, though small ones can be far off."}, "notes": ["The gradients are for atoms at rest. Vzz is the tensor's principal value of largest size. A coupling is the size of eQVzz/h, for the isotope's tabulated quadrupole moment Q (Stone, IAEA, INDC(NDS)-0833, 2021).", "Spin–orbit coupling is left out, which can move the gradients at and beside In. In our tests it moved some heavy elements' by next to nothing, and Bi's in Bi₂Se₃ by over half.", "The gradient at Pd is what is left of large parts that cancel. In our repeats of gradients over 0.3 × 10²¹ V/m² that passed our other checks, our DFT code's and VASP's sizes differed by over a quarter at 3 of 36 sites of Pd and 12 of 55 of Pt."], "caution": "Some of these results are doubtful; see the notes after them.", "values": {"sites": {"Ba": {"Vzz_1e21_V_per_m2": 6.98, "asymmetry": 0.0, "isotope": "137Ba", "quadrupole_coupling_size_MHz": 39.8, "highest_NQR_line_MHz": 19.9}, "Pd": {"Vzz_1e21_V_per_m2": -3.66, "asymmetry": 0.0, "isotope": "105Pd", "quadrupole_coupling_size_MHz": 58.5, "highest_NQR_line_MHz": 17.5}, "In": {"Vzz_1e21_V_per_m2": 9.75, "asymmetry": 0.23, "Vzz_axis": "at right angles to c", "isotope": "115In", "quadrupole_coupling_size_MHz": 182, "highest_NQR_line_MHz": 30.2}, "Ge": {"Vzz_1e21_V_per_m2": -1.58, "asymmetry": 0.0, "isotope": "73Ge", "quadrupole_coupling_size_MHz": 7.47, "highest_NQR_line_MHz": 1.25}}}, "structure": {"cell": {"a": 4.631, "c": 11.662}, "sites": [["Ba", "2a", 0, 0, 0], ["Pd", "2a", 0, 0, 0.373], ["In", "4b", 0, 0.5, 0.2487], ["Ge", "2a", 0, 0, 0.5907]], "relaxed_in": "r²SCAN", "starting_structure": "a calculated one from the Open Quantum Materials Database"}, "ground_state": {"method": "r²SCAN", "program": "our DFT code", "energy_above_hull_meV_per_atom": 0, "magnetic_order": "none"}, "notes_on_the_results": {"notes": ["By Löwdin's projections, In's p orbital along the axis of Vzz holds 0.56 electrons, and the two across it 0.68 each on average. These counts move charge from anions to cations, so they compare only between sites with like neighbours, and to about 0.03 electron. In our tests an imbalance of under 0.2 electron followed the gradient poorly.", "At Ba, Pd and Ge, a coarser mesh of k-points may change the gradient by up to a quarter, or by 0.04 × 10²¹ V/m² where it is small."]}, "run_times": {"this_property": ["Our DFT code, r²SCAN single point with electric field gradients, 2 runs (5 atoms): 28 s (1,600 k-points) and 35 s (3,200 k-points) on 4 vCPUs (AMD EPYC).", "Our DFT code, r²SCAN single point (5 atoms, 864 k-points): 25 s on 4 vCPUs (AMD EPYC).", "Together these used 5.9 vCPU-minutes."]}}